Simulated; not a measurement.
{"formula": "Y2Au3Al4Si2", "space_group": "Cmmm", "property": "plasma frequency and Fermi velocity", "method": {"name": "r²SCAN", "program": "The DFT code and BoltzTraP2 26.3.1", "known_error": "In our tests on 28 metals, its plasma frequencies missed the measured ones by 13% in the median and were mostly too high, most of all in the magnets Fe and FeSn, at 1.7 and 2.6 times the measured."}, "notes": ["BoltzTraP2 interpolated the bands from 1224 irreducible k-points. The sums over the Fermi surface are at 300 K, without spin–orbit coupling. The plasma frequency is Drude's, unscreened. All electrons are taken to have one mean free path λ, which isn't calculated. Correlations that make electrons heavier are left out."], "structure": {"cell": {"a": 4.203, "b": 24.017, "c": 4.142}, "sites": [["Y", "4i", 0, 0.1798, 0], ["Au", "2a", 0, 0, 0], ["Au", "4j", 0, 0.3743, 0.5], ["Al", "4i", 0, 0.4374, 0], ["Al", "4j", 0, 0.0644, 0.5], ["Si", "4j", 0, 0.274, 0.5]], "relaxed_in": "r²SCAN", "starting_structure": "a calculated one, made by putting other elements into a structure from the Materials Project or the Crystallography Open Database and relaxing it with the learned potential PET-OMat"}, "values": {"plasma_frequency_eV": 4.45, "rms_fermi_velocity_1e5_m_per_s": 7.15, "resistivity_times_mean_free_path_1e-16_ohm_m2": 18.8, "lowest_plasma_frequency_eV": 3.04, "highest_plasma_frequency_eV": 5.27, "resistivity_times_mean_free_path_along_best_axis_1e-16_ohm_m2": 14.5, "resistivity_times_mean_free_path_along_worst_axis_1e-16_ohm_m2": 35.6}, "ground_state": {"method": "r²SCAN", "program": "dft", "energy_above_hull_meV_per_atom": 0, "magnetic_order": "none"}, "notes_on_the_results": {"notes": ["The plasma frequency is 5.27 eV along c, 4.74 along a and 3.04 along b, with a root mean square of 4.45. On their own k-mesh, these sums have 0.28 states per eV and atom at the Fermi level.", "The resistivity times λ is 14.5 × 10⁻¹⁶ Ω m² along c, 16.0 along a and 35.6 along b, with a harmonic mean of 18.8."]}, "run_times": {"this_property": ["r²SCAN single point with band energies, 7 runs (11 atoms, 200 k-points): from 9 s (bands at 80 k-points) to 33 s (bands at 1,224 k-points) on 16 vCPUs (AMD EPYC), summing to 2.1 min.", "BoltzTraP2, band interpolation and Boltzmann transport, 4 runs (11 atoms, 5 bands): from 4 s (80 irreducible k-points) to 11 s (1,224 irreducible k-points) on 4 vCPUs (Intel Xeon), summing to 29 s.", "Together these used 36 vCPU-minutes."]}}